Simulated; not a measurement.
{"material": "amorphous SiO₂/largely crystalline HfO₂ with an oxide layer of 75% Ga and 25% La", "family": "dipole layers between amorphous silica and largely crystalline hafnia", "design": {"dopant": "Ga", "codopant": "La", "share": 25}, "added_cations_1e14_per_cm2": {"Ga": 5.44, "La": 1.81}, "method": "Learned potentials made this structure. NEP89 quenched the two films, and PET-MAD relaxed them, and then, with every mass set to 25 u, melted the middle of the stack at 5000 K, held it at 3200 K for 4.5 ps, cooled it to 1400 K in 9 ps and then to 100 K, and relaxed it. r²SCAN at 500 eV (PAW, Γ point, dipole correction) then relaxed it for up to 12 steps, towards 0.12 eV/Å. Atoms tagged 0 stayed where the potentials put them, and those tagged 2 moved as one body. The undoped stacks' and crystalline oxides' values were calculated beforehand in the DFT code, with the same PAW files. A threshold shift is the vacuum step of a blank, which is the same stack with a layer of HfO₂, less this stack's.", "check_against_measurements": "This method missed its check: for six elements, differences between mean shifts were 0.32 V off, where 0.25 was allowed and predicting no change gives 0.44. That supports a large change's direction, and not its size. The other quantities are unchecked. No measured shift was compared for Ga.", "limits": "There is no silicon channel, gate metal or fixed charge, and the layer was put at the interface by hand. The potentials have no explicit long-range electrostatics. PET-MAD's energies favour large dipoles more than r²SCAN's do, so it probably exaggerates differences between layers. The slab's free faces can set its gap. The melt's height is fixed by an assumed volume for each oxide, which the added thickness mostly repeats.", "note": "This is one small glass. Its step scatters from glass to glass by 0.6 to 1.2 V, depending on the layer, so only the mean of many is a prediction. A state's shares are as the DFT code divides it among the atoms, and another division would give other shares.", "zero_of_the_shifts": "The blank only adds HfO₂ to HfO₂, which should shift nothing, yet its vacuum step lies 0.26 ± 0.05 V from that of the stack with no layer, for an unknown cause. So the zero of these shifts is unsure by about that much, and those from the blank were mostly more negative than the measured ones. This layer's mean shift is negative from the blank and positive from the stack with no layer, so the calculation doesn't show which way it moves a threshold.", "threshold_shift_of_all_cells_V": {"mean": -0.151, "standard_error": 0.07, "cells": 128, "mean_from_the_stack_with_no_layer": 0.114}, "r2SCAN": {"vacuum_step_hafnia_less_silica_eV": -1.091, "slab_gap_eV": 4.119, "highest_filled_state_shares": {"O": 0.93, "Si": 0.0, "Hf": 0.01, "La": 0.03, "Ga": 0.02}, "lowest_empty_state_shares": {"O": 0.5, "Si": 0.01, "Hf": 0.29, "La": 0.02, "Ga": 0.17}, "threshold_shift_V": 0.064, "largest_force_left_eV_per_angstrom": 0.107, "dopants": {"Ga": {"effective_coordination_number": 3.86, "oxygen_bond_angstrom": 1.852, "share_of_its_oxygens_on_Si": 0.33, "share_of_its_oxygens_on_Hf": 0.62}, "La": {"effective_coordination_number": 4.22, "oxygen_bond_angstrom": 2.348, "share_of_its_oxygens_on_Si": 0.1, "share_of_its_oxygens_on_Hf": 0.8}}, "Si_O_Si_bridges": 44, "oxygens_on_one_Si": 8, "O_O_bonds": 0}, "structure_from_the_learned_potentials": {"cell_angstrom": [10.5, 10.5, 29.0], "elements": "O Si O Si O O O O O O Si O Si O O O O Si O Si O O O Si O O Si O O O O Si Si Si O O Si O Si O O O O O O O Si Si Si O Si O Si Si O Si O O O O Si O Si Si O O O O O O Si O O Hf O O O O O O O Hf O O Hf O O Hf Hf Hf Hf O O O O O Hf O O O O O Hf O Hf Hf Hf O Hf O Hf Hf O O O Hf O Hf Hf O O O O Hf O O O O O O Hf O O Hf O O Hf O O Hf Hf O O O O O O La La O O O O Ga O O O Ga Ga O O Ga Ga Ga", "tags": "10001100010110110101101110011001111100011100111000100111100001000000010011211212221112221112221121211221212112211211211221221222211222112112221111111111111111111111", "positions_angstrom": [[0.973, 3.098, 10.339], [8.499, 0.38, 6.533], [6.005, 5.307, 8.125], [9.253, 5.872, 7.068], [7.161, 1.899, 12.482], [6.925, 4.032, 10.104], [2.183, 1.842, 8.313], [8.112, 10.235, 7.976], [0.698, 2.908, 6.393], [6.291, 8.908, 9.381], [9.8, 2.844, 7.24], [8.846, 5.604, 10.636], [0.991, 1.821, 9.389], [5.594, 0.103, 7.506], [2.902, 3.486, 12.042], [9.068, 0.395, 11.497], [1.512, 9.627, 7.982], [7.004, 8.278, 10.693], [10.091, 1.973, 8.577], [9.385, 6.946, 9.927], [4.454, 4.047, 9.974], [7.318, 10.379, 5.521], [6.839, 0.904, 9.969], [3.622, 4.671, 11.2], [6.738, 9.584, 11.806], [7.854, 5.862, 6.235], [1.434, 7.113, 6.218], [1.417, 9.713, 12.304], [2.659, 8.652, 9.965], [1.994, 0.681, 5.953], [9.397, 4.352, 7.606], [1.314, 6.144, 11.409], [2.315, 9.942, 10.945], [1.277, 3.346, 11.909], [2.011, 7.048, 12.549], [6.576, 6.733, 11.073], [5.011, 2.874, 6.318], [5.503, 6.865, 6.018], [4.252, 7.87, 6.025], [8.602, 8.243, 10.504], [0.083, 2.99, 16.345], [1.256, 0.498, 10.263], [9.069, 6.907, 8.331], [4.816, 9.271, 5.31], [0.393, 7.051, 10.447], [4.286, 5.645, 12.35], [7.367, 5.225, 11.135], [2.5, 8.381, 8.374], [2.096, 2.129, 6.709], [8.59, 2.023, 6.51], [3.513, 6.841, 13.182], [5.71, 4.23, 5.737], [5.738, 3.947, 9.001], [7.436, 3.181, 13.528], [7.37, 4.554, 12.601], [7.514, 0.69, 11.461], [2.504, 5.586, 10.456], [1.685, 7.072, 7.838], [0.053, 6.23, 6.1], [9.991, 10.393, 6.227], [1.025, 9.971, 6.452], [6.458, 3.358, 14.784], [6.66, 10.376, 8.688], [6.28, 5.552, 6.524], [3.852, 8.416, 7.492], [5.303, 1.534, 5.436], [3.381, 3.003, 6.284], [5.571, 2.79, 7.862], [1.128, 8.597, 5.624], [0.754, 2.149, 12.802], [5.718, 0.02, 5.883], [2.946, 6.941, 5.533], [0.187, 2.742, 19.379], [4.29, 8.4, 17.346], [6.387, 9.179, 21.871], [10.328, 0.069, 14.364], [2.778, 9.74, 18.144], [6.384, 3.932, 21.872], [7.336, 9.098, 15.33], [8.137, 3.606, 23.683], [8.137, 8.858, 23.684], [4.635, 5.047, 22.166], [7.193, 7.595, 18.895], [1.027, 10.499, 19.897], [9.404, 1.307, 19.331], [9.886, 9.18, 21.867], [1.143, 1.164, 23.63], [8.135, 10.295, 22.157], [9.701, 1.248, 15.774], [2.848, 0.782, 19.475], [6.94, 3.114, 16.826], [9.889, 1.206, 21.676], [4.637, 1.164, 23.63], [2.883, 3.933, 21.873], [4.694, 7.774, 19.424], [4.256, 9.464, 15.748], [4.637, 10.294, 22.158], [4.638, 10.484, 20.041], [1.134, 3.604, 23.69], [3.191, 6.543, 17.617], [1.39, 8.224, 16.394], [6.386, 6.456, 21.681], [2.885, 7.71, 23.262], [8.27, 5.328, 19.935], [2.885, 2.457, 23.258], [1.647, 6.24, 16.059], [9.886, 2.46, 23.258], [8.058, 2.316, 18.347], [0.767, 9.083, 18.183], [1.131, 8.857, 23.684], [1.136, 5.045, 22.165], [10.175, 6.203, 19.408], [7.753, 1.297, 15.939], [2.888, 1.21, 21.67], [8.066, 10.268, 20.002], [2.962, 6.486, 19.668], [4.632, 3.604, 23.686], [6.372, 5.914, 19.502], [6.332, 9.323, 19.55], [9.889, 3.929, 21.871], [8.129, 1.167, 23.628], [1.332, 5.223, 20.097], [1.142, 6.417, 23.634], [1.135, 10.296, 22.157], [8.158, 4.8, 16.413], [2.89, 6.46, 21.678], [2.884, 9.185, 21.876], [9.885, 6.456, 21.681], [8.138, 6.416, 23.636], [1.275, 7.694, 19.567], [6.05, 0.063, 15.64], [6.384, 1.207, 21.672], [4.637, 8.854, 23.684], [6.387, 7.708, 23.262], [3.226, 4.267, 16.26], [10.096, 0.269, 17.581], [9.886, 7.712, 23.26], [4.523, 5.205, 20.077], [5.909, 4.647, 17.872], [6.384, 2.459, 23.256], [8.138, 5.046, 22.163], [4.636, 6.414, 23.64], [5.22, 1.891, 16.724], [9.74, 7.692, 18.098], [4.281, 8.243, 13.072], [3.168, 6.54, 14.749], [5.283, 0.435, 13.884], [7.887, 7.355, 16.476], [2.306, 9.88, 14.611], [0.647, 4.848, 12.159], [2.366, 1.31, 15.544], [5.519, 6.947, 16.519], [5.915, 9.649, 17.674], [9.597, 4.333, 15.389], [3.746, 0.046, 11.362], [8.965, 3.018, 14.188], [0.644, 5.273, 17.711], [4.946, 9.843, 12.529], [3.465, 2.4, 16.442], [2.616, 2.363, 18.212], [0.05, 5.816, 15.027], [0.036, 0.489, 12.54], [4.575, 5.392, 16.748], [1.012, 3.442, 17.959]]}, "structure_after_r2SCAN": {"cell_angstrom": [10.5, 10.5, 29.0], "elements": "O Si O Si O O O O O O Si O Si O O O O Si O Si O O O Si O O Si O O O O Si Si Si O O Si O Si O O O O O O O Si Si Si O Si O Si Si O Si O O O O Si O Si Si O O O O O O Si O O Hf O O O O O O O Hf O O Hf O O Hf Hf Hf Hf O O O O O Hf O O O O O Hf O Hf Hf Hf O Hf O Hf Hf O O O Hf O Hf Hf O O O O Hf O O O O O O Hf O O Hf O O Hf O O Hf Hf O O O O O O La La O O O O Ga O O O Ga Ga O O Ga Ga Ga", "tags": "10001100010110110101101110011001111100011100111000100111100001000000010011211212221112221112221121211221212112211211211221221222211222112112221111111111111111111111", "positions_angstrom": [[0.947, 3.069, 10.34], [8.499, 0.38, 6.533], [6.005, 5.307, 8.125], [9.253, 5.872, 7.068], [6.942, 1.861, 12.433], [6.894, 4.033, 10.125], [2.183, 1.842, 8.313], [8.112, 10.235, 7.976], [0.698, 2.908, 6.393], [6.308, 8.888, 9.353], [9.8, 2.844, 7.24], [8.807, 5.593, 10.664], [0.985, 1.806, 9.381], [5.594, 0.103, 7.506], [2.863, 3.399, 12.019], [8.971, 0.43, 11.493], [1.512, 9.627, 7.982], [6.985, 8.262, 10.686], [10.091, 1.973, 8.577], [9.359, 6.923, 9.938], [4.418, 3.978, 9.923], [7.318, 10.379, 5.521], [6.776, 0.904, 9.949], [3.579, 4.567, 11.154], [6.679, 9.558, 11.779], [7.854, 5.862, 6.235], [1.434, 7.113, 6.218], [1.304, 9.636, 12.239], [2.623, 8.608, 9.966], [1.994, 0.681, 5.953], [9.397, 4.352, 7.606], [1.286, 6.076, 11.393], [2.25, 9.9, 10.929], [1.23, 3.284, 11.916], [2.009, 6.969, 12.535], [6.553, 6.726, 11.094], [5.011, 2.874, 6.318], [5.503, 6.865, 6.018], [4.252, 7.87, 6.025], [8.586, 8.225, 10.515], [-0.074, 2.515, 16.305], [1.227, 0.472, 10.235], [9.069, 6.907, 8.331], [4.816, 9.271, 5.31], [0.369, 7.007, 10.454], [4.293, 5.528, 12.273], [7.331, 5.21, 11.174], [2.5, 8.381, 8.374], [2.096, 2.129, 6.709], [8.59, 2.023, 6.51], [3.516, 6.683, 13.142], [5.71, 4.23, 5.737], [5.738, 3.947, 9.001], [7.281, 3.086, 13.509], [7.306, 4.513, 12.635], [7.411, 0.671, 11.45], [2.463, 5.505, 10.433], [1.685, 7.072, 7.838], [0.053, 6.23, 6.1], [9.991, 10.393, 6.227], [1.025, 9.971, 6.452], [6.299, 3.258, 14.771], [6.66, 10.376, 8.688], [6.28, 5.552, 6.524], [3.852, 8.416, 7.492], [5.303, 1.534, 5.436], [3.381, 3.003, 6.284], [5.571, 2.79, 7.862], [1.128, 8.597, 5.624], [0.68, 2.093, 12.799], [5.718, 0.02, 5.883], [2.946, 6.941, 5.533], [0.16, 2.11, 19.298], [4.043, 7.995, 17.21], [6.111, 8.673, 21.726], [10.165, -0.166, 14.272], [2.532, 9.311, 18.008], [6.108, 3.426, 21.727], [7.251, 8.846, 15.328], [7.861, 3.1, 23.538], [7.861, 8.351, 23.538], [4.359, 4.54, 22.02], [6.972, 7.186, 18.777], [0.769, 9.962, 19.773], [9.232, 0.798, 19.254], [9.609, 8.674, 21.722], [0.867, 0.658, 23.485], [7.859, 9.789, 22.012], [9.467, 0.831, 15.771], [2.571, 0.344, 19.348], [6.814, 2.79, 16.779], [9.613, 0.699, 21.531], [4.361, 0.658, 23.485], [2.607, 3.427, 21.728], [4.474, 7.285, 19.303], [4.086, 9.082, 15.626], [4.361, 9.788, 22.013], [4.337, 10.008, 19.908], [0.858, 3.098, 23.545], [3.039, 6.086, 17.488], [1.266, 7.735, 16.295], [6.11, 5.95, 21.536], [2.609, 7.204, 23.117], [7.997, 4.874, 19.794], [2.609, 1.951, 23.112], [1.569, 5.748, 15.911], [9.61, 1.953, 23.113], [7.969, 1.902, 18.256], [0.553, 8.572, 18.065], [0.855, 8.351, 23.539], [0.86, 4.538, 22.02], [9.919, 5.713, 19.25], [7.532, 1.027, 15.824], [2.612, 0.704, 21.525], [7.822, 9.804, 19.869], [2.718, 5.962, 19.516], [4.356, 3.098, 23.541], [6.104, 5.518, 19.371], [6.077, 8.876, 19.436], [9.613, 3.423, 21.726], [7.853, 0.661, 23.482], [1.062, 4.701, 19.948], [0.866, 5.91, 23.489], [0.858, 9.79, 22.012], [8.115, 4.422, 16.483], [2.614, 5.954, 21.533], [2.608, 8.678, 21.73], [9.609, 5.95, 21.535], [7.862, 5.91, 23.491], [1.032, 7.174, 19.43], [5.873, -0.26, 15.641], [6.108, 0.7, 21.526], [4.361, 8.347, 23.538], [6.111, 7.202, 23.117], [3.063, 3.898, 16.054], [9.859, -0.251, 17.475], [9.61, 7.206, 23.114], [4.267, 4.71, 19.938], [5.691, 4.281, 17.727], [6.108, 1.952, 23.11], [7.862, 4.54, 22.018], [4.36, 5.907, 23.495], [5.087, 1.574, 16.655], [9.519, 7.194, 17.94], [4.269, 8.09, 13.046], [3.15, 6.233, 14.668], [5.21, 0.256, 13.9], [7.693, 6.965, 16.319], [2.083, 9.475, 14.555], [0.622, 4.792, 12.152], [2.27, 0.91, 15.433], [5.352, 6.586, 16.375], [5.638, 9.258, 17.588], [9.51, 3.931, 15.402], [3.68, -0.022, 11.371], [8.781, 2.774, 14.131], [0.518, 4.799, 17.568], [4.861, 9.73, 12.516], [3.33, 2.034, 16.324], [2.502, 1.96, 18.086], [-0.033, 5.369, 14.909], [-0.05, 0.448, 12.526], [4.445, 5.007, 16.512], [0.872, 2.988, 17.909]]}, "run_times": ["melt and quench of 2 cells with the learned potential PET-MAD, 64 runs (164 atoms): 2,254 to 5,695 s each on 4 vCPUs (AMD EPYC, Intel Xeon).", "r²SCAN relaxation, 128 runs (164 atoms): 129 to 1,368 s each on 16 vCPUs (AMD EPYC, Intel Xeon).", "HSE06 single point, 4 runs (164 atoms): 398 to 776 s each on 16 vCPUs (AMD EPYC)."]}